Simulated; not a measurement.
{"formula": "Cs3AlGe2O7", "space_group": "C2/c", "property": "electronic permittivity and Born charges", "method": {"name": "HSE06 perturbation theory, with the ions held, on the structure from r²SCAN", "program": "dft", "known_error": "In our tests of HSE06 on 19 crystals without moments, the electronic permittivity was typically 2% from the measured one, and at worst 35% too low."}, "notes": ["The indices and the reflectance, at normal incidence, hold well below the gap and above the vibrations, and the polarisability is by Clausius and Mossotti's relation. A single permittivity is a mean over directions, and the single index and the reflectance follow from the mean electronic permittivity. The principal indices are listed lowest first, and the birefringence is their spread.", "Tensors have x along a and y in the plane of a and b, and a Born tensor is that of the atom at its site's listed position, with a row for each direction of the field. An element's sites are numbered in the structure's order.", "The structure's stability wasn't tested in HSE06.", "The remaining notes are on the crystal's structure and ground state.", "The gap in r²SCAN is typically 20 to 30% too narrow, by our tests."], "values": {"electronic_permittivity": 2.64, "refractive_index": 1.62, "principal_refractive_indices": [1.615, 1.621, 1.638], "birefringence": 0.023, "reflectance_below_the_gap": 0.057, "electronic_polarisability_Å3_per_formula_unit": 21.6, "electronic_permittivity_tensor": [[2.66, 0, 0.03], [0, 2.61, 0], [0.03, 0, 2.65]], "born_charges_e": [{"site": "Cs1", "mean": 1.3, "tensor": [[1.33, 0, 0.1], [0, 1.18, 0], [0.09, 0, 1.39]]}, {"site": "Cs2", "mean": 1.35, "tensor": [[1.35, 0, 0.11], [0.02, 1.38, 0.04], [0.09, 0.04, 1.32]]}, {"site": "Al", "mean": 2.61, "tensor": [[2.45, 0, -0.33], [0, 2.51, 0], [-0.1, 0, 2.88]]}, {"site": "Ge", "mean": 2.95, "tensor": [[3.15, 0.12, -0.03], [-0.07, 2.71, -0.2], [0, -0.04, 3.01]]}, {"site": "O1", "mean": -1.85, "tensor": [[-2.9, 0, -0.02], [0, -1.39, 0], [0.01, 0, -1.25]]}, {"site": "O2", "mean": -1.84, "tensor": [[-1.49, -0.04, 0.44], [0.01, -1.45, 0.21], [0.28, 0.21, -2.58]]}, {"site": "O3", "mean": -1.74, "tensor": [[-1.73, 0.03, -0.35], [0.07, -1.65, 0.21], [-0.33, 0.19, -1.85]]}, {"site": "O4", "mean": -1.75, "tensor": [[-1.71, -0.32, -0.05], [-0.42, -2.14, 0], [-0.06, 0.07, -1.41]]}]}, "structure": {"cell": {"a": 9.684, "b": 17.272, "c": 7.657, "beta": 126.72}, "sites": [["Cs", "4e", 0, 0.0125, 0.25], ["Cs", "8f", 0.2112, 0.1956, 0.7307], ["Al", "4e", 0, 0.4415, 0.25], ["Ge", "8f", 0.1618, 0.4009, 0.7388], ["O", "4e", 0, 0.6444, 0.25], ["O", "8f", 0.1005, 0.3788, 0.476], ["O", "8f", 0.1403, 0.1361, 0.0607], ["O", "8f", 0.158, 0.4979, 0.2661]], "relaxed_in": "r²SCAN", "starting_structure": "a measured one from the Crystallography Open Database"}, "ground_state": {"method": "r²SCAN", "program": "dft", "energy_above_hull_meV_per_atom": 0, "magnetic_order": "none"}, "run_times": {"this_property": ["HSE06 single point (26 atoms, 6 k-points): 19 s on 16 vCPUs (AMD EPYC).", "HSE06 DFPT permittivity and Born charges with their ground state (26 atoms, 6 k-points, further k-points of its own for the field's response): 1.9 min on 16 vCPUs (AMD EPYC).", "Together these used 35 vCPU-minutes."]}}